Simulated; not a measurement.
{"formula": "PtAg4Au", "space_group": "C2/m", "property": "optical response and colour of a metal", "method": {"name": "r²SCAN", "program": "dft", "known_error": "In our tests on 21 metals, its reflectance near 633 nm missed the measured one by 4 percentage points in the median, but by 19 to 28 in copper, TiN and AuAl₂, and in an earlier test by 38 in VN."}, "notes": ["The spectrum is that of independent particles, without local fields or spin–orbit coupling. The free electrons' damping isn't calculated, but taken as 0.1 eV. The transitions between bands are smeared by 0.1 eV, and their lifetimes, which would smooth peaks and dips, are left out.", "A reflectance is a flat surface's at normal incidence, and the colour is that of its mirror reflection in daylight. They and ε are means over polarisations. The film is free-standing and has that mean ε, and the sunlight is AM1.5G. The sphere is far smaller than the wavelength, and a value for a range is a mean over photon energy.", "r²SCAN puts the filled d bands of Ag too high, so any transitions from them begin too low, in a true metal by some tenths of an eV.", "The lowest plasmon is taken as the first energy at which ε₁ rises through zero with an ε₂ under 2, or under 5 if that zero is sharp."], "values": {"unscreened_plasma_energy_of_free_electrons_eV": 6.79, "least_unscreened_plasma_energy_over_polarisations_eV": 6.17, "polarisation_of_plasmon_and_onset": "in the direction in which the crystal conducts best", "lowest_plasmon_eV": null, "interband_onset_eV": null, "reflectance_percent": {"450 nm": 53, "550 nm": 58, "633 nm": 64, "650 nm": 66}, "permittivity_at_633_nm": {"ε1": -9.0, "ε2": 11}, "interband_ε2": {"0.5 eV": 51, "0.75 eV": 34, "1 eV": 21, "1.25 eV": 15, "1.5 eV": 12, "2 eV": 11, "3 eV": 8.1, "5 eV": 4.5}, "plasmonic_quality_−ε1/ε2_at_633_nm": 0.79, "colour_CIELAB": {"L*": 81, "a*": 2, "b*": 5, "C*": 5}, "sunlight_absorbed_by_an_opaque_piece_percent": 29, "daylight_through_a_10_nm_film_percent": 35, "width_of_hyperbolic_range_eV": 0.0, "absorption_of_a_small_sphere_in_water_um2_per_um3": {"400 to 700 nm": 25, "700 to 1350 nm": 4.4}, "mean_interband_ε2_from_800_to_2500_nm": 24}, "structure": {"cell": {"a": 9.009, "b": 4.145, "c": 5.694, "beta": 107.66}, "sites": [["Pt", "2a", 0, 0, 0], ["Ag", "4i", 0.3326, 0, 0.1641], ["Ag", "4i", 0.3359, 0, 0.6705], ["Au", "2c", 0, 0, 0.5]], "relaxed_in": "r²SCAN", "starting_structure": "a calculated one from the Alexandria database"}, "ground_state": {"method": "r²SCAN", "program": "dft", "energy_above_hull_meV_per_atom": 17, "magnetic_order": "none"}, "notes_on_the_results": {"notes": ["The free electrons' plasma energy is 6.79 eV (7.5 at 27° from c, 6.6 at 44° from a and 6.2 along b). The plasmon is given for light polarised in the direction in which the crystal conducts best. That polarisation's ε₁ first rises through zero at 6.84 eV, but with an ε₂ of 3.0 that is too damped to count as a plasmon. With such a loss a zero counts only if its width is under a fifth of its energy, and this one's width is more than that energy. That polarisation has no plasmon up to 24 eV.", "For light polarised in the direction in which the crystal conducts best, the ε₂ of the transitions between bands is already over 1 at 0.3 eV, the lowest energy that is looked at, so no onset is given.", "At 633 nm, depending on the polarisation, the reflectance runs from 61 to 68%, a contrast of 7 points.", "The absorption of a small sphere of it in water has no strong, clear peak between 0.5 and 5 eV, but rises to 91 μm² per μm³ by 5 eV. The sphere's plasmon needs ε₁ near −3.5 and a small ε₂.", "From 6.01 eV to 6.90 eV, ε₁ is negative for one polarisation and positive for another. But to count as hyperbolic it has to be larger in size than ε₂ in both, and no such range is 0.05 eV wide. Within that stretch it comes nearest at 6.56 eV, where ε is −0.16 + 3.2i at 7° from c and 0.22 + 3.2i along b."]}, "run_times": {"this_property": ["r²SCAN single point with independent-particle optics (6 atoms, 576 k-points, 94 bands, k·p interpolation between the k-points): 94 s on 4 vCPUs (AMD EPYC)."]}}